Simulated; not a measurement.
{"formula": "Ca2Pt3InSi4", "space_group": "P-4m2", "property": "electric field gradients and quadrupole couplings", "method": {"name": "r²SCAN", "program": "dft", "known_error": "These runs use's own PAW data, which differ from the ground state's."}, "notes": ["The gradients are for atoms at rest. Vzz is the tensor's principal value of largest size. A coupling is the size of eQVzz/h, for the isotope's tabulated quadrupole moment Q (Stone, IAEA, INDC(NDS)-0833, 2021). A site's number counts its element's sites in the structure's order.", "Spin–orbit coupling is left out, which can move the gradients at and beside Pt and In. In our tests it moved some heavy elements' by next to nothing, and Bi's in Bi₂Se₃ by over half."], "caution": "Some of these results are doubtful; see the notes after them.", "structure": {"cell": {"a": 4.196, "c": 10.372}, "sites": [["Ca", "2g", 0, 0.5, 0.2596], ["Pt", "1a", 0, 0, 0], ["Pt", "2g", 0, 0.5, 0.6183], ["In", "1b", 0.5, 0.5, 0], ["Si", "1c", 0.5, 0.5, 0.5], ["Si", "1d", 0, 0, 0.5], ["Si", "2g", 0, 0.5, 0.847]], "relaxed_in": "r²SCAN", "starting_structure": "a calculated one from the Alexandria database"}, "values": {"sites": {"Ca": {"Vzz_1e21_V_per_m2": 1.47, "asymmetry": 0.32, "isotope": "43Ca", "quadrupole_coupling_size_MHz": 1.45, "highest_NQR_line_MHz": 0.307}, "Pt1": {"Vzz_1e21_V_per_m2": -10.3, "asymmetry": 0.0, "Vzz_axis": "along c"}, "Pt2": {"Vzz_1e21_V_per_m2": -5.8, "asymmetry": 0.32, "Vzz_axis": "along c (towards a neighbouring Si)"}, "In": {"Vzz_1e21_V_per_m2": -7.41, "asymmetry": 0.0, "isotope": "115In", "quadrupole_coupling_size_MHz": 138, "highest_NQR_line_MHz": 23.1}, "Si1": {"Vzz_1e21_V_per_m2": -2.1, "asymmetry": 0.0}, "Si2": {"Vzz_1e21_V_per_m2": -1.77, "asymmetry": 0.0}, "Si3": {"Vzz_1e21_V_per_m2": -0.76, "asymmetry": 0.58}}}, "ground_state": {"method": "r²SCAN", "program": "dft", "energy_above_hull_meV_per_atom": 44, "magnetic_order": "none"}, "notes_on_the_results": {"notes": ["By Löwdin's projections in the DFT code, Pt1's d orbitals hold 9.05 electrons, and dxy + dx²−y² − (dxz + dyz)/2 − dz² is +0.04, with z along the axis of Vzz; Pt2's d orbitals hold 8.95 electrons, and dxy + dx²−y² − (dxz + dyz)/2 − dz² is −0.03, with z along the axis of Vzz. These counts move charge from anions to cations, so they compare only between sites with like neighbours, and to about 0.03 electron. A positive imbalance makes Vzz more positive, but uneven p orbitals, which aren't counted, often outweigh it.", "The gradient at Pt1 and Pt2 is what is left of large parts that cancel.", "At Ca, In, Si1, Si2 and Si3, a coarser mesh of k-points may change the gradient by up to a quarter, or by 0.04 × 10²¹ V/m² where it is small.", "We haven't compared a gradient at Pt1 and Pt2 with measurement, so the known error doesn't cover it."]}, "run_times": {"this_property": ["r²SCAN single point with electric field gradients (10 atoms, 2,250 k-points): 2.2 min on 4 vCPUs (Intel Xeon).", "r²SCAN single point with electric field gradients on a coarser k-mesh as a check (10 atoms, 968 k-points): 88 s on 4 vCPUs (Intel Xeon).", "r²SCAN single point (10 atoms, 486 k-points): 50 s on 4 vCPUs (Intel Xeon).", "Together these used 18 vCPU-minutes."]}}